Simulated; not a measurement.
{"formula": "C4H6CuO5", "space_group": "Pmn2_1", "property": "magnetic ground state among collinear orders", "method": {"name": "r²SCAN+rVV10", "program": "dft", "known_error": "On insulators without a U in our tests, it told rightly whether a magnet has a net moment or is an antiferromagnet in 124 of 135, missed measured ordered moments by 0.4 μB on average, and gave an order to 9 of 22 that really have none. Its competing phases and elements may have used one too. Put on one zero, their energies agreed within 0.13 meV per atom in nine of ten, but about one magnetic run in fifty ended in another state."}, "notes": ["The moments are spins alone, and a site's is that within a sphere whose radius is about 0.4 of its atom's shortest bond.", "A label such as O2 counts that element's sites, in the structure's order.", "r²SCAN binds monovalent Cu in oxides too weakly against divalent Cu and the metal, by about 0.1 eV for each Cu atom in our test against measurement. So it makes Cu₂O unstable against CuO and Cu, though the real one is stable.", "Without a U, the gap in r²SCAN+rVV10 of a compound with moments on an open d shell can be several times too narrow."], "caution": "Some of these results are doubtful; see the notes after them.", "structure": {"cell": {"a": 7.031, "b": 6.029, "c": 6.579}, "sites": [["Cu", "2a", 0, 0.0851, 0], ["H", "2a", 0, 0.4732, 0.5446], ["H", "2a", 0, 0.5861, 0.0872], ["H", "4b", 0.1103, 0.8575, 0.7054], ["H", "4b", 0.1264, 0.3275, 0.3547], ["C", "2a", 0, 0.427, 0.3843], ["C", "2a", 0, 0.631, 0.2492], ["C", "4b", 0.1769, 0.7748, 0.275], ["O", "2a", 0, 0.8006, 0.7784], ["O", "4b", 0.1958, 0.9478, 0.1667], ["O", "4b", 0.2005, 0.2842, 0.9028]], "relaxed_in": "r²SCAN+rVV10", "starting_structure": "a measured one from the Crystallography Open Database"}, "values": {"magnetic_order": "ferromagnetic", "kind_of_order_is_decided_in_this_method": false, "net_moment_μB_per_formula_unit": 1.0, "magnetisation_T": 0.084, "site_moments_μB": {"Cu": 0.69, "O2": 0.05, "O3": 0.06}, "list_of_orders": [{"order": "spins opposed in none of the Cu–Cu pairs at 4.92 Å, all at 6.03 Å and none at 6.58 Å", "energy_meV_per_magnetic_atom": 0.0}, {"order": "parallel spins", "energy_meV_per_magnetic_atom": 0}, {"order": "spins opposed in half of the Cu–Cu pairs at 4.92 Å, all at 6.03 Å and all at 6.58 Å", "energy_meV_per_magnetic_atom": 0.2}, {"order": "spins opposed in half of the Cu–Cu pairs at 4.92 Å, none at 6.03 Å and none at 6.58 Å", "energy_meV_per_magnetic_atom": 0.2}, {"order": "spins opposed in all of the Cu–Cu pairs at 4.92 Å, all at 6.03 Å and none at 6.58 Å", "energy_meV_per_magnetic_atom": 2.9}]}, "ground_state": {"method": "r²SCAN+rVV10", "program": "dft", "energy_above_hull_meV_per_atom": 114}, "notes_on_the_results": {"notes": ["By their coarse meshes of k-points, the list's energies can be several meV off.", "Its volume ends 5% smaller than in the measured structure from which it began. The calculation leaves out thermal and zero-point expansion.", "The magnetic order is undecided, since the lowest states are too close to rank with confidence. One of them has opposed spins and no net moment, and the values are for another.", "This is the lowest state found from 11 collinear starts. The list's distances and energies, per Cu, are from rougher runs with fewer k-points, on the structure relaxed from parallel spins. With the full k-points, and relaxed only where that promised a gain, the best other state lies within 0.1 meV per Cu of it. In the rougher runs, an opposed order at +2.9 meV per Cu has a gap in r²SCAN+rVV10 that is 0.12 eV wider than parallel spins'. The list leaves out further states, from +0.3 up."]}}